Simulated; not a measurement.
{"formula": "As3P", "space_group": "Pmm2", "property": "plasma frequency and Fermi velocity", "method": {"name": "r²SCAN", "program": "The DFT code and BoltzTraP2 26.3.1", "known_error": "In our tests on 28 metals, its plasma frequencies missed the measured ones by 13% in the median and were mostly too high, most of all in the magnets Fe and FeSn, at 1.7 and 2.6 times the measured."}, "notes": ["BoltzTraP2 interpolated the bands from 14880 irreducible k-points. The sums over the Fermi surface are at 300 K, without spin–orbit coupling. The plasma frequency is Drude's, unscreened. All electrons are taken to have one mean free path λ, which isn't calculated. Correlations that make electrons heavier are left out."], "caution": "Some of these results are doubtful; see the notes after them.", "values": {"plasma_frequency_eV": 2.33, "rms_fermi_velocity_1e5_m_per_s": 8.05, "resistivity_times_mean_free_path_1e-16_ohm_m2": 79.8, "lowest_plasma_frequency_eV": 1.51, "highest_plasma_frequency_eV": 3.38, "resistivity_times_mean_free_path_along_best_axis_1e-16_ohm_m2": 43.1, "resistivity_times_mean_free_path_along_worst_axis_1e-16_ohm_m2": 142}, "structure": {"cell": {"a": 3.592, "b": 5.419, "c": 4.285}, "sites": [["As", "1a", 0, 0, 0], ["As", "1b", 0, 0.5, 0.1323], ["As", "1c", 0.5, 0, 0.611], ["P", "1d", 0.5, 0.5, 0.4958]], "relaxed_in": "r²SCAN", "starting_structure": "a calculated one from the Alexandria database"}, "ground_state": {"method": "r²SCAN", "program": "dft", "energy_above_hull_meV_per_atom": 82, "magnetic_order": "none"}, "notes_on_the_results": {"notes": ["The plasma frequency is 3.38 eV along b, 1.59 along a and 1.51 along c, with a root mean square of 2.33. On their own k-mesh, these sums have 0.067 states per eV and atom at the Fermi level.", "The resistivity times λ is 43.1 × 10⁻¹⁶ Ω m² along b, 135 along a and 142 along c, with a harmonic mean of 79.8.", "These figures aren't quite converged: between the two densest k-meshes that were used, the lowest, the middle and the highest plasma frequency differ by 0.00, 0.04 and 0.14 eV, and their root mean square by 3%."]}, "run_times": {"this_property": ["r²SCAN single point with band energies, 7 runs (4 atoms, 540 k-points): from 10 s (bands at 160 k-points) to 19 s (bands at 320 k-points) on 4 vCPUs (AMD EPYC), summing to 1.7 min.", "r²SCAN single point with band energies, 9 runs (4 atoms, 540 k-points): from 9 s (bands at 992 k-points) to 25 s (bands at 2,976 k-points) on 16 vCPUs, summing to 3.0 min.", "BoltzTraP2, band interpolation and Boltzmann transport, 4 runs (4 atoms, 4 bands): from 8 s (160 irreducible k-points) to 42 s (2,673 irreducible k-points) on 4 vCPUs (AMD EPYC), summing to 66 s.", "BoltzTraP2, band interpolation and Boltzmann transport, 2 runs (4 atoms, 4 bands): 3.2 min (7,192 irreducible k-points) and 16 min (14,880 irreducible k-points) on 32 vCPUs.", "Together these used 11 vCPU-hours."]}}